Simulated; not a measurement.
{"formula": "TlAgMnBr4", "space_group": "P2_1/m", "property": "magnetic ground state among collinear orders", "method": {"name": "r²SCAN+U+rVV10 (U = 1.7 eV on Mn)", "program": "dft", "known_error": "On oxides and halides with a U in our tests, it told rightly whether a magnet has a net moment or is an antiferromagnet in 158 of 184, missed measured ordered moments by 0.3 μB on average, and gave an order to 10 of 11 that really have none. Its competing phases and elements may have used any of our builds. Put on one zero, their energies agreed within 0.13 meV per atom in nine of ten, but about one magnetic run in fifty ended in another state."}, "notes": ["The moments are spins alone, and a site's is that within a sphere whose radius is about 0.4 of its atom's shortest bond.", "The values with spin–orbit coupling rest on a further run, with no atom moved and the spins started along c. All the others leave it out.", "In our tests on five chlorides and bromides, the gap in r²SCAN with a U was up to 1.5 eV too narrow.", "With spin–orbit coupling a gap in r²SCAN+U+rVV10 is usually too narrow, so it needn't be nearer the real one than the gap without."], "caution": "Some of these results are doubtful; see the notes after them.", "values": {"magnetic_order": "antiferromagnetic", "kind_of_order_is_decided_in_this_method": true, "net_moment_μB_per_formula_unit": 0.0, "site_moments_μB": {"Mn": [4.39, -4.39]}, "with_spin_orbit": {"sizes_of_spin_moments_μB": {"Mn": 4.39}}, "without_it_on_the_same_k_points": {"sizes_of_spin_moments_μB": {"Mn": 4.39}}, "list_of_orders": [{"order": "the ground state's order (spins opposed in all of the Mn–Mn pairs at 5.46 Å, all at 6.09 Å, none at 6.51 Å and all at 6.93 Å)", "energy_meV_per_magnetic_atom": -2.1}, {"order": "spins opposed in all of the Mn–Mn pairs at 5.46 Å, none at 6.09 Å, all at 6.51 Å and all at 6.93 Å", "energy_meV_per_magnetic_atom": -2.0}, {"order": "spins opposed in half of the Mn–Mn pairs at 5.46 Å, half at 6.09 Å, none at 6.51 Å and half at 6.93 Å", "energy_meV_per_magnetic_atom": -1.4}, {"order": "spins opposed in half of the Mn–Mn pairs at 5.46 Å, half at 6.09 Å, all at 6.51 Å and half at 6.93 Å", "energy_meV_per_magnetic_atom": -1.4}, {"order": "parallel spins", "energy_meV_per_magnetic_atom": 0}]}, "structure": {"cell": {"a": 6.507, "b": 7.354, "c": 8.937, "beta": 104.37}, "sites": [["Tl", "2e", 0.2127, 0.25, 0.0467], ["Ag", "2e", 0.1718, 0.25, 0.5256], ["Mn", "2e", 0.7656, 0.25, 0.6734], ["Br", "2e", 0.5145, 0.25, 0.4136], ["Br", "2e", 0.6338, 0.25, 0.9113], ["Br", "4f", 0.0447, -0.0014, 0.7198]], "relaxed_in": "r²SCAN+U+rVV10 (U = 1.7 eV on Mn)", "starting_structure": "a calculated one from the Alexandria database"}, "ground_state": {"method": "r²SCAN+U+rVV10", "program": "dft", "energy_above_hull_meV_per_atom": 71}, "notes_on_the_results": {"notes": ["By their coarse meshes of k-points, the list's energies can be several meV off.", "Spins are opposed in all of the Mn–Mn pairs at 5.46 Å and in all at 6.09 Å. The spins form alternating (010) layers, 3.7 Å apart.", "This is the lowest state found from ten collinear starts. The list's distances and energies, per Mn, are from rougher runs with fewer k-points, on the structure relaxed from parallel spins. With the full k-points, and relaxed only where that promised a gain, this state lies 2.2 meV per Mn below parallel spins. Relaxing this order promised next to no gain, so its structure is the one to which the parallel start relaxed. In rougher runs, whose k-points may differ, another magnetic order lies only 1.7 meV per Mn above the one that is given, and has a gap in r²SCAN+U+rVV10 that is about 0.3 eV wider. The list leaves out further states, from −1.3 up."]}}